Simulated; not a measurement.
{"film": "amorphous In–Zn oxide (In:Zn = 1:5)", "defect": "one added H", "method": "Plane-wave PAW DFT in VASP 6.6.1, with the potentials In_d, Ga_d_GW, Zn, O and H, at 450 eV, in a periodic amorphous cell of about 72 metal atoms, made self-consistent at the one k-point (¼, ¼, ¼). Each run begins with a rough one in PBEsol, which in a charged cell gives a BRMIX warning, as it starts from neutral atoms. Every run is a single point at a structure that r²SCAN relaxed in our DFT code, in a cell that a learned potential had quenched. A defect's structure is a minimum from a search about one site. It needn't be the lowest there, nor its charge the stable one. The cell has one defect for about 100 O, and a uniform background cancels any charge. Its O are matched to the perfect film's by the least movement, which also names any vacant site, and a distance from the defect is from the nearest of that site and its H. r²SCAN and LAK are meta-GGAs, and HSE06 is a screened hybrid. A shift is a core electron's binding energy, as XPS sees it, less its element's mean in the perfect cell. An initial-state shift has no hole, and is that of the depth of r²SCAN's 1s level, for the metals too. A shift with the hole comes from the cost in total energy of taking an electron from one atom's O 1s, In 3d, Ga 2p or Zn 2p shell and out of the cell, while the valence electrons relax, without spin, and the atoms and the other core electrons are held. That cost less the 1s level's depth is set against its mean over eight O, or two atoms of that metal, drawn at random from the perfect cell, and the difference is added to the initial-state shift. A defect's cell is aligned with the perfect one on the levels of the half of the atoms that lie furthest from the defect. The atoms described are any hydroxyl's O, the nearest metal to any H on metal and, where electrons are trapped, the nearby metal or pair of metals whose spheres gain most s electrons in r²SCAN. Beside an H, those must also match the metals that hold the electrons in our DFT code. If that leaves no O or no metal, the most changed one is added, which is that within 4 Å whose 1s level the defect moves most, up or down. In, Ga and Zn count as bonded to O within 2.65, 2.35 and 2.5 Å, and to H within 2.45, 2.2 and 2.25, and H to O within 1.3.", "film's_making": "The film is modelled by 6 cubic, periodic and stoichiometric cells of 150 atoms, with no surface and no hydrogen of their own. A learned potential cooled each from a melt, at 30 K/ps from 1,900 to 700 K, at no pressure. Most compositions were cooled more slowly, but those like this one then tend to crystallise. 2 more of this film's cells were dropped for beginning to crystallise. r²SCAN relaxed the cells to zero pressure, though a cube keeps a shear stress of about 1 GPa, and aged them: it put a vacancy (neutral, and +2) or a proton at each O, or a hydride beside each metal atom, relaxed, undid that and relaxed again, and kept any form that was over 0.04 eV lower with no O–O or metal–metal bond. A wider search can still find lower ones. A sputtered or ALD film isn't made so, and its structure may differ.", "known_errors": "An initial-state shift can have the wrong sign beside a defect: in our first 450 or so defects, r²SCAN's hole added 0.4 to 1.0 eV at a hydroxyl, and took 0.3 to 1.0 eV from a metal with trapped electrons, 0.2 ± 0.1 from a hydride's metal and 0.1 ± 0.2 from an O beside a vacancy. Beside a charged defect that was alone, with no free carriers, the shifts would be roughly 0.2 eV higher for each positive charge and lower for each negative one, which can be 100% of them, and that isn't added. The few drawn atoms leave the zero of the shifts with a hole unsure by about 0.04 eV, or 8% of a shift of 0.5 eV. In five defects' cells, a cutoff of 600 eV or four k-points moved r²SCAN's shifts by at most 0.01 eV, or 2% of their mean size. Between gases, such shifts were within about 5% of those of PySCF with all electrons, though each metal had only two or three gases. No larger cell was tried, and no second code has repeated a film.", "lab_check": "Against hydroxyls' measured O 1s shifts in eight crystalline hydroxides and oxyhydroxides, r²SCAN's were 14% (0.16 eV) off on average, mostly too small, which passes our bar of 25%. LAK's and HSE06's were 12% off. In amorphous InGaZnO₄, ZnGa₂O₄ and ZnAl₂O₄, seven separations of O 1s from a metal's line, less the same in that metal's own oxide, were 92% (0.23 eV) off in r²SCAN, which misses that bar, though the sources themselves scatter by 0.1 to 0.3 eV. The shifts of metal–metal bonds in GaSe and InSe had the right sign and were 33% too small, but are too few for a test. No shift at a vacancy or a hydride was checked.", "series": "XPS shifts: added H atoms in amorphous In–Zn oxide (In:Zn = 1:5)", "cell": {"name": "cell 2, site 94", "atoms_with_no_defect": "In12 Zn60 O78", "side_Å": 12.24, "film's_density_g/cm³": 5.92}, "charge": "−1", "hydrogen_is": "H on metal", "atoms_within_4_Å_of_the_defect_or_described_below,_by_their_numbers_in_this_cell,_xyz_in_Å": "H 150: 0.00 0.00 0.00; Zn 56: 1.09 0.50 -1.03; Zn 23: -0.70 -1.76 0.19; Zn 30: -2.14 0.77 -0.63; Zn 31: -0.66 0.71 2.22; O 97: -0.58 -1.24 2.08; O 125: -1.90 -1.12 -1.19; O 130: -1.43 1.91 0.88; O 109: 1.94 2.09 -0.01; Zn 61: 0.03 2.90 0.09; Zn 67: 1.32 -1.55 2.13; O 94: 0.23 1.03 -2.77; O 85: 2.67 -0.53 -1.24; Zn 39: -0.81 -0.64 -2.84; O 82: 1.02 -2.80 0.55; O 113: 1.15 1.43 2.88; Zn 42: 2.72 1.31 1.68; O 103: -3.55 0.15 0.74; O 117: 2.95 -0.59 2.06; O 100: -2.46 2.14 -2.03; O 138: 0.42 -2.09 -3.29; Zn 60: -3.45 -1.77 0.56; O 78: -2.07 -3.37 0.50", "about_this_form": ["This form came from a search for H on metal, which usually isn't the lowest at this charge: in r²SCAN a hydroxyl beside a metal–metal bond is often lower."], "atoms": [{"line": "O 1s of atom 85", "is": "the most changed O within 4 Å", "neighbours_(and_how_many_O_each_metal_has)": "Zn at 1.86 Å (3 O), Zn at 1.89 Å (3 O), Zn at 1.94 Å (5 O)", "from_the_defect_Å": 2.99, "in_the_perfect_film": "Zn at 1.91 Å (3 O), Zn at 1.94 Å (4 O), Zn at 2.02 Å (5 O), Zn at 2.13 Å (4 O)", "moved_from_there_Å": 0.18, "initial-state_shift_in_r²SCAN_eV": -0.46, "of_which_the_change_from_the_perfect_film_eV": -0.56, "shift_with_the_hole_eV": {"r²SCAN": -0.38, "LAK": -0.36, "HSE06": -0.42}}, {"line": "Zn 2p of atom 56", "is": "the nearest metal to an H on metal", "neighbours": "O at 1.89, 2.02 and 2.07 Å; H at 1.58 Å; nearest metal Zn at 2.86 Å", "from_the_defect_Å": 1.58, "in_the_perfect_film": "O at 1.94, 1.96, 2.03 and 2.04 Å; nearest metal Zn at 2.70 Å", "moved_from_there_Å": 0.14, "initial-state_shift_in_r²SCAN_eV": 0.47, "of_which_the_change_from_the_perfect_film_eV": 0.22, "shift_with_the_hole_eV": {"r²SCAN": -0.02, "LAK": -0.07, "HSE06": -0.05}}], "other_atoms_within_4_Å": {"columns": "the atom (and its neighbours), its distance from the defect in Å, its initial-state shift in r²SCAN, and the change in that from the perfect film, in eV", "rows": ["Zn 23 (4 O and 1 H, was 4 O) 1.90 0.15 0.43", "Zn 30 (4 O) 2.36 0.16 0.20", "Zn 31 (4 O) 2.42 -0.25 0.05", "O 97 (Zn4) 2.49 -0.57 -0.01", "O 125 (InZn4, was Zn4) 2.51 -0.25 -0.32", "O 130 (Zn4) 2.54 0.23 -0.03", "O 109 (InZn3) 2.85 0.33 -0.30", "Zn 61 (4 O) 2.90 0.35 -0.06", "Zn 67 (4 O) 2.94 0.37 0.04", "O 94 (Zn4) 2.97 -0.03 0.19", "Zn 39 (4 O) 3.02 -0.26 -0.01", "O 82 (Zn4) 3.03 0.06 0.05", "O 113 (Zn4) 3.41 0.14 -0.03", "Zn 42 (4 O) 3.45 0.24 -0.09", "O 103 (Zn4) 3.63 -0.42 -0.28", "O 117 (Zn4) 3.64 -0.15 0.00", "O 100 (Zn4) 3.84 -0.06 -0.07", "O 138 (InZn3) 3.92 -0.19 -0.03", "Zn 60 (5 O, was 4 O) 3.92 -0.10 -0.15", "O 78 (InZn4, was InZn3) 3.99 -0.06 -0.14"]}, "initial-state_shifts_in_r²SCAN_of_the_cell's_78_O": {"mean_change_from_the_perfect_film_of_the_13_within_4_Å_eV": -0.12, "greatest_eV": {"here": 0.7, "at_the_same_sites_in_the_perfect_film": 0.79}, "number_over_+0.8_eV": {"here": 0, "at_the_same_sites_in_the_perfect_film": 0}}, "rough_addition_to_the_shifts_beside_the_defect_if_it_were_alone,_with_no_background_or_free_carriers,_as_a_point_charge_in_the_film's_calculated_static_permittivity_eV": -0.23, "mean_seconds_for_one_hole_on_16_vCPUs,_with_the_last_two_starting_from_r²SCAN's_orbitals": {"the start in PBEsol": 190, "r²SCAN": 312, "LAK": 376, "HSE06": 2103}, "run_times": ["r²SCAN ground state, with core levels and field gradients, in VASP, 2 runs (150 to 151 atoms): 463 to 642 s each on 16 vCPUs (AMD EPYC, Intel Xeon).", "single points with a core hole in r²SCAN, then LAK, then HSE06, in VASP, 2 runs (151 atoms): 2,393 to 3,573 s each on 16 vCPUs (Intel Xeon).", "LAK ground state, with core levels and field gradients, in VASP (151 atoms): 736 s on 16 vCPUs (AMD EPYC).", "HSE06 ground state, with core levels and field gradients, in VASP (151 atoms): 1,743 s on 16 vCPUs (Intel Xeon)."]}